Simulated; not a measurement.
{"formula": "K2Pt(CN)4Br2", "space_group": "P2_1/c", "property": "band gap under pressure", "method": {"name": "r²SCAN, from cells of slightly less and more volume with the shape and atoms relaxed, at 0 K", "program": "dft", "known_error": "In our tests of r²SCAN on nine mostly stiff crystals without moments, the gap's dE/d ln V was on average 1.0 eV from the measured one and its dE/dP 7 meV per GPa, though a soft crystal's error per GPa can be many times that."}, "notes": ["The slopes leave out spin–orbit coupling, which can change them.", "The remaining notes are on the crystal's structure and ground state.", "In our tests on compounds of Rh, Ir, Pd, Pt or Au with oxygen or a halogen, the gap in r²SCAN was typically 30 to 50% narrower than HSE06's, which may itself be too wide."], "caution": "Some of these results are doubtful; see the notes after them.", "values": {"gap_slope_with_pressure_meV_per_GPa": -67.2, "gap_slope_with_log_volume_eV": 0.91, "least_direct_gap_slope_with_log_volume_eV": 0.9, "hydrostatic_bulk_modulus_GPa": 13.5}, "structure": {"cell": {"a": 7.207, "b": 8.979, "c": 8.679, "beta": 106.76}, "sites": [["K", "4e", 0.4986, 0.2239, 0.6225], ["Pt", "2a", 0, 0, 0], ["C", "4e", 0.1959, 0.0468, 0.2099], ["C", "4e", 0.204, 0.0382, 0.8892], ["N", "4e", 0.3167, 0.073, 0.3275], ["N", "4e", 0.3284, 0.0606, 0.8324], ["Br", "4e", 0.1036, 0.7322, 0.0334]], "relaxed_in": "r²SCAN", "starting_structure": "a measured one from the Crystallography Open Database"}, "ground_state": {"method": "r²SCAN", "program": "dft", "energy_above_hull_meV_per_atom": 335, "band_gap_eV": 2.25, "band_gap_with_spin_orbit_eV": 2.21, "magnetic_order": "none"}, "notes_on_the_results": {"notes": ["With 2% less and more volume (steps of 0.02 in ln V), and the shape and atoms relaxed, the pressure changes by +0.30 and −0.24 GPa, which is a bulk modulus of 13.5 GPa. Each 1% of volume changes a by 0.08%, b by 0.61% and c by 0.34%, and the angles too.", "The r²SCAN gap changes by −18 meV when squeezed and by +18 meV when stretched, so dE/d ln V is 0.91 eV and dE/dP is −67.2 meV per GPa.", "The gap stays direct, so the least direct gap has nearly the same slope.", "A slope of under 1 eV in the volume is within the method's error, so even its sign is unsure."]}, "run_times": {"this_property": ["r²SCAN relaxation in a fixed cell, 7 runs (26 atoms, 72 k-points): from 12 s (3 steps) to 55 s (5 steps) on 16 vCPUs, summing to 4.1 min.", "r²SCAN single point with band energies, 3 runs (26 atoms, bands at 47 k-points): from 9 s (20 k-points) to 18 s (24 k-points) on 16 vCPUs (Intel Xeon), summing to 42 s.", "Together these used 76 vCPU-minutes."]}}